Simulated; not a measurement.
{"formula": "Au7In2SnSb2", "space_group": "C2/m", "property": "electric field gradients and quadrupole couplings", "method": {"name": "r²SCAN", "program": "dft", "known_error": "These runs use's own PAW data, which differ from the ground state's."}, "notes": ["The gradients are for atoms at rest. Vzz is the tensor's principal value of largest size. A coupling is the size of eQVzz/h, for the isotope's tabulated quadrupole moment Q (Stone, IAEA, INDC(NDS)-0833, 2021). A site's number counts its element's sites in the structure's order.", "Spin–orbit coupling is left out, which can move the gradients at and beside Au, In, Sn and Sb. In our tests it moved some heavy elements' by next to nothing, and Bi's in Bi₂Se₃ by over half."], "caution": "Some of these results are doubtful; see the notes after them.", "values": {"sites": {"Au1": {"Vzz_1e21_V_per_m2": 6.79, "asymmetry": 0.1, "Vzz_axis": "towards a neighbouring Sn", "isotope": "197Au", "quadrupole_coupling_size_MHz": 89.8, "highest_NQR_line_MHz": 45.0}, "Au2": {"Vzz_1e21_V_per_m2": 8.29, "asymmetry": 0.82, "Vzz_axis": "at 85° to its shortest bond (to In)", "isotope": "197Au", "quadrupole_coupling_size_MHz": 110, "highest_NQR_line_MHz": 60.7}, "Au3": {"Vzz_1e21_V_per_m2": -11.5, "asymmetry": 0.22, "Vzz_axis": "towards a neighbouring Au", "isotope": "197Au", "quadrupole_coupling_size_MHz": 152, "highest_NQR_line_MHz": 76.7}, "In": {"Vzz_1e21_V_per_m2": -17.8, "asymmetry": 0.51, "isotope": "115In", "quadrupole_coupling_size_MHz": 333, "highest_NQR_line_MHz": 54.3}, "Sn": {"Vzz_1e21_V_per_m2": -15.2, "asymmetry": 0.41}, "Sb": {"Vzz_1e21_V_per_m2": 10.6, "asymmetry": 0.49, "isotope": "121Sb", "quadrupole_coupling_size_MHz": 140, "highest_NQR_line_MHz": 40.1}}}, "structure": {"cell": {"a": 6.075, "b": 5.618, "c": 16.135, "beta": 94.81}, "sites": [["Au", "2a", 0, 0, 0], ["Au", "4i", 0.111, 0, 0.423], ["Au", "8j", 0.2144, 0.2497, 0.8588], ["In", "4i", 0.0622, 0, 0.2577], ["Sn", "2b", 0, 0.5, 0], ["Sb", "4i", 0.3828, 0, 0.5763]], "relaxed_in": "r²SCAN", "starting_structure": "a calculated one from the Alexandria database"}, "ground_state": {"method": "r²SCAN", "program": "dft", "energy_above_hull_meV_per_atom": 104, "magnetic_order": "none"}, "notes_on_the_results": {"notes": ["At Au1, a coarser mesh of k-points changes the gradient by 9%.", "At Au2, a coarser mesh of k-points changes the gradient by 6%.", "By Löwdin's projections in the DFT code, Au1's d orbitals hold 9.71 electrons, and dxy + dx²−y² − (dxz + dyz)/2 − dz² is 0.00, with z along the axis of Vzz; Au2's d orbitals hold 9.62 electrons, and dxy + dx²−y² − (dxz + dyz)/2 − dz² is −0.06, with z along the axis of Vzz; Au3's d orbitals hold 9.70 electrons, and dxy + dx²−y² − (dxz + dyz)/2 − dz² is +0.03, with z along the axis of Vzz. These counts move charge from anions to cations, so they compare only between sites with like neighbours, and to about 0.03 electron. A positive imbalance makes Vzz more positive, but uneven p orbitals, which aren't counted, often outweigh it.", "The gradient at Au1, Au2 and Au3 is less sure than the known error says. Those of linear gold(I) were 11 to 38% too small, and those of square-planar gold(III) up to 1.9 mm/s off, most of all where the measured one is near zero.", "At In, Sn and Sb, a coarser mesh of k-points may change the gradient by up to a quarter, or by 0.04 × 10²¹ V/m² where it is small.", "Where the asymmetry is near 1, Vzz's sign and axis say little."]}, "run_times": {"this_property": ["r²SCAN single point with electric field gradients (12 atoms, 768 k-points): 2.8 min on 16 vCPUs (Intel Xeon).", "r²SCAN single point with electric field gradients on a coarser k-mesh as a check (12 atoms, 384 k-points): 36 s on 4 vCPUs (Intel Xeon).", "r²SCAN single point (12 atoms, 384 k-points): 24 s on 16 vCPUs (Intel Xeon).", "Together these used 54 vCPU-minutes."]}}